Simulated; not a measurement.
{"formula": "La2O2(CN2)", "space_group": "P-3m1", "property": "electric field gradients and quadrupole couplings", "method": {"name": "r²SCAN", "program": "dft", "known_error": "In our tests on 74 crystals, 83 quadrupole couplings of various elements lay typically 10% from the measured ones, and within 25% four times in five, though small ones can be far off."}, "notes": ["The gradients are for atoms at rest. Vzz is the tensor's principal value of largest size. A coupling is the size of eQVzz/h, for the isotope's tabulated quadrupole moment Q (Stone, IAEA, INDC(NDS)-0833, 2021).", "The remaining notes are on the crystal's structure and ground state.", "The gap in r²SCAN is typically 20 to 30% too narrow, by our tests."], "structure": {"cell": {"a": 3.999, "c": 8.404}, "sites": [["La", "2d", "1/3", "2/3", 0.3173], ["C", "1a", 0, 0, 0], ["O", "2d", "1/3", "2/3", 0.6034], ["N", "2c", 0, 0, 0.1462]], "relaxed_in": "r²SCAN", "starting_structure": "a calculated one, made by putting other elements into a structure from the Materials Project or the Crystallography Open Database and relaxing it with the learned potential PET-OMat"}, "values": {"sites": {"La": {"Vzz_1e21_V_per_m2": 8.28, "asymmetry": 0.0, "isotope": "139La", "quadrupole_coupling_size_MHz": 41.2, "highest_NQR_line_MHz": 8.83}, "C": {"Vzz_1e21_V_per_m2": -4.05, "asymmetry": 0.0}, "O": {"Vzz_1e21_V_per_m2": -0.45, "asymmetry": 0.0, "isotope": "17O", "quadrupole_coupling_size_MHz": 0.277, "highest_NQR_line_MHz": 0.083}, "N": {"Vzz_1e21_V_per_m2": 1.31, "asymmetry": 0.0, "Vzz_axis": "along c (towards a neighbouring C)", "isotope": "14N", "quadrupole_coupling_size_MHz": 0.646, "highest_NQR_line_MHz": 0.485}}}, "ground_state": {"method": "r²SCAN", "program": "dft", "energy_above_hull_meV_per_atom": 0, "magnetic_order": "none"}, "notes_on_the_results": {"notes": ["By Löwdin's projections, N's p orbital along the axis of Vzz holds 1.33 electrons, and the two across it 1.40 each on average. These counts move charge from anions to cations, so they compare only between sites with like neighbours, and to about 0.03 electron. In our tests an imbalance of under 0.2 electron followed the gradient poorly."]}, "run_times": {"this_property": ["r²SCAN single point with electric field gradients (7 atoms, 450 k-points): 7 s on 4 vCPUs (AMD EPYC).", "r²SCAN single point (7 atoms, 450 k-points): 10 s on 4 vCPUs (AMD EPYC).", "Together these used 68 vCPU-seconds."]}}